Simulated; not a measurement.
{"formula": "Rb2Ni2PoO6", "space_group": "C2/m", "property": "effective masses", "method": {"name": "r²SCAN+U without spin–orbit coupling or phonons, as the bare bands' conductivity masses, averaged over each edge's carriers at 300 K", "program": "The DFT code and BoltzTraP2 26.3.1"}, "notes": ["A carrier's mass is the harmonic mean over directions.", "The distance to the next band is the least at one k-point, among the states within 0.1 eV of the edge.", "Spin–orbit coupling on its heavy atoms can change the masses markedly.", "The moments are held in their order, which a real crystal may have lost at 300 K. Another order, even of nearly the same energy, can halve or double a heavy mass.", "These masses can depend strongly on the U, and with the same U two codes differed by a quarter in one of our tests. Real carriers in such a crystal may hop as small polarons, which are left out.", "The remaining notes are on the crystal's structure and ground state.", "Nearly all the compounds of Po from which the hull is built are copies of like elements' compounds, so a missing competing phase is likelier than usual.", "In our tests on oxides of divalent Mn or Ni, the gap in r²SCAN with a U was mostly too narrow, by up to 1.8 eV.", "r²SCAN+U can choose the wrong magnetic order, or give one to a crystal that really has none."], "caution": "Some of these results are doubtful; see the notes after them.", "structure": {"cell": {"a": 5.43, "b": 9.412, "c": 6.858, "beta": 108.22}, "sites": [["Rb", "4g", 0, 0.1707, 0], ["Ni", "4h", 0, 0.3337, 0.5], ["Po", "2c", 0, 0, 0.5], ["O", "4i", 0.2634, 0, 0.3375], ["O", "8j", 0.2259, 0.1638, 0.6649]], "relaxed_in": "r²SCAN+U (U = 2.4 eV on Ni)", "starting_structure": "a guess, made by putting other elements into another crystal's structure, with its cell estimated from like compounds, by learned potentials and a fit to DFT's volumes"}, "values": {"electron_mass_mₑ": 0.76, "electron_masses_by_direction_mₑ": {"normal to the bc plane": 0.69, "along b": 0.69, "along c": 0.95}, "electron_density_of_states_mass_mₑ": 0.72, "effective_density_of_conduction_states_at_300_K_per_cm3": 1.5e+19, "distance_to_the_next_conduction_band_of_its_spin_eV": 0.51, "hole_mass_mₑ": 18, "hole_masses_by_direction_mₑ": {"at 2° from the normal to the bc plane": 11, "along b": 20, "at 2° from c": 39}, "hole_density_of_states_mass_mₑ": 11, "effective_density_of_valence_states_at_300_K_per_cm3": 9.7e+20, "distance_to_the_next_valence_band_of_its_spin_eV": 0.0}, "ground_state": {"method": "r²SCAN+U", "program": "dft", "energy_above_hull_meV_per_atom": 5, "magnetic_order": "antiferromagnetic"}, "notes_on_the_results": {"notes": ["The magnetic cell is twice as large as the crystal's primitive cell. That folds the bands, so the next band can be the same one, brought from another wavevector."], "on_the_method": {"known_error": "We have no test on magnets or on bands as narrow as its holes', whose masses depend strongly on the functional and the U, and whose real carriers often hop as small polarons."}}, "run_times": {"this_property": ["r²SCAN+U single point with band energies, 5 runs (22 atoms, 147 k-points, spin-polarised): from 47 s (bands at 137 k-points) to 5.7 min (bands at 320 k-points) on 16 vCPUs, summing to 14 min.", "BoltzTraP2, band interpolation and Boltzmann transport (22 atoms, 12 bands, 407 irreducible k-points): 8 s on 4 vCPUs (AMD EPYC).", "Together these used 3.7 vCPU-hours."]}}